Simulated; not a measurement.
{"formula": "Sc3IrAg", "space_group": "Cmcm", "property": "orbital make-up of the electronic states", "method": {"name": "r²SCAN, with Löwdin's projections of the states", "program": "our DFT code", "known_error": "In our tests on 61 crystals, our DFT code and VASP agreed within 0.05 eV on a centre and 1 point on a share nine times in ten, but another choice of orbitals often changes a share by 10 to 60% of itself, and typically moves a centre by 0.1 eV, or by 0.3 for an early metal's d and 0.7 for a metal's p."}, "notes": ["Our DFT code projects the states on free atoms' orbitals, made orthogonal by Löwdin's method, and our own script averages over energy, so counts and shares are approximate.", "A shell's centre is the mean energy of the middle 80% of its filled states, over all its element's atoms, and its marks are the means around their 10% and 90% points. Its count includes its share of the bonds, so a formally empty shell has one too.", "Energies are from the Fermi level, and states are counted down to −12 eV, or −17 for Sc 3d. A shell may have gaps between its marks, so its centre is a mean and needn't be a level. Weight in a distant band can pull a mark far out, and the centre too.", "Densities of states are of both spins, and are converged to about 5%, except beside narrow peaks and in dips. Those at the Fermi level are averaged over about 0.1 eV, so beside a steep edge they take in its tail.", "The rest of the states lies in shells that aren't named, such as most elements' outer s, or in no orbital, as between the atoms. Most metals' empty p shells aren't projected on, so their neighbours' counts and shares take in part of that weight.", "The d shell of Sc is wide enough to take in part of the neighbours' states, so its weight in the filled states and at the Fermi level can be too high.", "These states are calculated without spin–orbit coupling, which would split Ir 5d.", "The remaining notes are on the crystal's structure and ground state.", "r²SCAN can give a metal moments that are too large, or that the real one lacks, and can choose the wrong order."], "caution": "The crystal's structure or ground state is in some doubt; see the notes after the results.", "structure": {"cell": {"a": 4.708, "b": 17.388, "c": 4.713}, "sites": [["Sc", "4c", 0, 0.0642, 0.25], ["Sc", "4c", 0, 0.25, 0.25], ["Sc", "4c", 0, 0.4354, 0.25], ["Ir", "4c", 0, 0.8433, 0.25], ["Ag", "4c", 0, 0.6558, 0.25]], "relaxed_in": "r²SCAN", "starting_structure": "a calculated one from the Alexandria database"}, "values": {"filled_shells": {"Sc 3d": {"electrons_per_atom": 1.9, "centre_eV": -1.81, "lower_mark_eV": -4.6, "upper_mark_eV": -0.3}, "Ir 5d": {"electrons_per_atom": 8.2, "centre_eV": -2.78, "lower_mark_eV": -3.7, "upper_mark_eV": -1.9}, "Ag 4d": {"electrons_per_atom": 9.7, "centre_eV": -5.71, "lower_mark_eV": -6.0, "upper_mark_eV": -4.9}}, "states_at_the_fermi_level_per_eV_per_atom": 0.58, "mean_states_per_eV_per_atom_in_ranges_from_the_fermi_level": {"−1.5 to 0 eV": 0.59, "−0.3 to 0 eV": 0.66, "0 to 0.3 eV": 0.62, "0 to 1.5 eV": 0.89}, "shares_at_the_fermi_level_percent": {"Sc 3d": 62, "Ir 5d": 8, "Ag 4d": 3, "the rest": 27}, "states_at_the_fermi_level_per_eV_per_atom_of_its_element": {"Sc 3d": 0.59, "Ir 5d": 0.24, "Ag 4d": 0.081}}, "ground_state": {"method": "r²SCAN", "program": "our DFT code", "energy_above_hull_meV_per_atom": 84, "magnetic_order": "ferromagnetic", "kind_of_order_is_decided_in_this_method": false}, "notes_on_the_results": {"notes": ["Within 1.5 eV of the Fermi level the density of states, per eV and atom and averaged over about 0.1 eV, is highest (1.37) at the upper end of that range. Within 1.5 eV of the Fermi level it is lowest (0.39) at −1.35 eV.", "The remaining notes are on the crystal's structure and ground state.", "The magnetic order is undecided, since the lowest states are too close to rank with confidence."]}, "run_times": {"this_property": ["Our DFT code, r²SCAN single point with density of states (10 atoms, 8×8×8 k-mesh, 3,150-point k-mesh for the density of states, spin-polarised): 80 s on 16 vCPUs (AMD EPYC)."]}}